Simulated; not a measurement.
{"formula": "CaAg2Sn", "space_group": "Fm-3m", "property": "Mössbauer parameters", "of": {"nucleus": "119Sn"}, "method": {"name": "r²SCAN", "program": "dft", "known_error": "In our tests its isomer shifts missed 27 measured ones by 0.12 mm/s on average, and its splittings were typically a quarter off, and too large for tin(II)."}, "notes": ["The parameters are for atoms at rest. Velocities are for the γ ray of 23.87 keV.", "The isomer shift is against CaSnO₃ or SnO₂, from the density at the nucleus by a straight line that is fitted to the measured shifts of 27 sites. How well it ranks similar crystals hasn't been tested.", "The values leave out spin–orbit coupling."], "values": {"sites": {"Sn": {"isomer_shift_mm_per_s": 1.82, "quadrupole_splitting_mm_per_s": 0}}}, "structure": {"cell": {"a": 7.005}, "sites": [["Ca", "4a", 0, 0, 0], ["Ag", "8c", 0.25, 0.25, 0.25], ["Sn", "4b", 0.5, 0.5, 0.5]], "relaxed_in": "r²SCAN", "starting_structure": "a calculated one from the Open Quantum Materials Database"}, "ground_state": {"method": "r²SCAN", "program": "dft", "energy_above_hull_meV_per_atom": 89, "magnetic_order": "none"}, "notes_on_the_results": {"notes": ["By Löwdin's projections, Sn's valence shell holds 1.52 s and 3.44 p electrons. These counts move charge from anions to cations, so they compare only between sites with like neighbours, and to about 0.03 electron. In a few test crystals an s electron was worth about +3.6 mm/s of shift, and a p electron −0.4."]}, "run_times": {"this_property": ["r²SCAN single point with electric field gradients, 2 runs (4 atoms): 12 s (17×17×17 k-mesh) and 21 s (23×23×23 k-mesh) on 4 vCPUs (AMD EPYC).", "r²SCAN single point (4 atoms, 14×14×14 k-mesh): 8 s on 4 vCPUs (AMD EPYC).", "Together these used 2.7 vCPU-minutes."]}}